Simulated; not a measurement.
{"material": "amorphous SiO₂/largely crystalline HfO₂ with an oxide layer of 50% In and 50% Sn", "family": "dipole layers between amorphous silica and largely crystalline hafnia", "design": {"dopant": "Sn", "codopant": "In", "share": 50}, "added_cations_1e14_per_cm2": {"In": 3.63, "Sn": 3.63}, "method": "Learned potentials made this structure. NEP89 quenched the two films, and PET-MAD relaxed them, and then, with every mass set to 25 u, melted the middle of the stack at 5000 K, held it at 3200 K for 4.5 ps, cooled it to 1400 K in 9 ps and then to 100 K, and relaxed it. r²SCAN at 500 eV (PAW, Γ point, dipole correction) then relaxed it for up to 12 steps, towards 0.12 eV/Å. Atoms tagged 0 stayed where the potentials put them, and those tagged 2 moved as one body. The undoped stacks' and crystalline oxides' values were calculated beforehand in the DFT code, with the same PAW files. A threshold shift is the vacuum step of a blank, which is the same stack with a layer of HfO₂, less this stack's.", "check_against_measurements": "This method missed its check: for six elements, differences between mean shifts were 0.32 V off, where 0.25 was allowed and predicting no change gives 0.44. That supports a large change's direction, and not its size. The other quantities are unchecked. No measured shift was compared for In. No measured shift was compared for Sn.", "limits": "There is no silicon channel, gate metal or fixed charge, and the layer was put at the interface by hand. The potentials have no explicit long-range electrostatics. PET-MAD's energies favour large dipoles more than r²SCAN's do, so it probably exaggerates differences between layers. The slab's free faces can set its gap. The melt's height is fixed by an assumed volume for each oxide, which the added thickness mostly repeats.", "note": "This is one small glass. Its step scatters from glass to glass by 0.6 to 1.2 V, depending on the layer, so only the mean of many is a prediction. A state's shares are as the DFT code divides it among the atoms, and another division would give other shares.", "zero_of_the_shifts": "The blank only adds HfO₂ to HfO₂, which should shift nothing, yet its vacuum step lies 0.26 ± 0.05 V from that of the stack with no layer, for an unknown cause. So the zero of these shifts is unsure by about that much, and those from the blank were mostly more negative than the measured ones. This layer's mean shift is negative from the blank and positive from the stack with no layer, so the calculation doesn't show which way it moves a threshold.", "threshold_shift_of_all_cells_V": {"mean": -0.106, "standard_error": 0.069, "cells": 125, "mean_from_the_stack_with_no_layer": 0.149}, "r2SCAN": {"vacuum_step_hafnia_less_silica_eV": -2.557, "slab_gap_eV": 2.547, "highest_filled_state_shares": {"O": 0.95, "Si": 0.04, "Hf": 0.0, "In": 0.01, "Sn": 0.0}, "lowest_empty_state_shares": {"O": 0.57, "Si": 0.01, "Hf": 0.07, "In": 0.09, "Sn": 0.26}, "threshold_shift_V": 0.662, "largest_force_left_eV_per_angstrom": 0.093, "dopants": {"In": {"effective_coordination_number": 4.41, "oxygen_bond_angstrom": 2.113, "share_of_its_oxygens_on_Si": 0.59, "share_of_its_oxygens_on_Hf": 0.47}, "Sn": {"effective_coordination_number": 4.41, "oxygen_bond_angstrom": 2.001, "share_of_its_oxygens_on_Si": 0.27, "share_of_its_oxygens_on_Hf": 0.53}}, "Si_O_Si_bridges": 41, "oxygens_on_one_Si": 14, "O_O_bonds": 0}, "structure_from_the_learned_potentials": {"cell_angstrom": [10.5, 10.5, 29.0], "elements": "O O O O Si Si O Si Si Si Si O O Si O O O O Si O O O Si O O O Si Si O Si Si Si Si O O O O Si O O O Si O Si O O O O Si O O O O O O Si Si O Si O O O O O Si O O O O Si O O Hf O O O O O O O O O O O O O O Hf O Hf O Hf O O Hf O O O O O Hf Hf O Hf O O O O O Hf O Hf Hf Hf O Hf O Hf O Hf O O O O O O Hf Hf Hf O Hf O O O Hf Hf Hf O O O O Hf Hf O O O In O O O In O O Sn Sn O O O In O O In Sn O Sn O", "tags": "1110011010111111010010010010010001010111011110111000001101001110101001011121111211222112221122121211212122222221122212121212111222121121211211121111111111111111111111", "positions_angstrom": [[9.978, 3.027, 11.986], [3.028, 6.745, 12.765], [0.434, 6.465, 13.041], [1.158, 9.436, 7.232], [10.282, 9.322, 8.038], [5.518, 6.207, 15.013], [0.136, 0.543, 11.236], [3.871, 9.848, 6.546], [0.656, 2.041, 11.503], [7.702, 5.45, 6.497], [3.959, 0.168, 9.411], [3.755, 7.294, 10.365], [7.082, 9.303, 11.653], [6.985, 6.007, 12.487], [5.28, 9.908, 9.973], [8.084, 3.325, 10.21], [6.388, 6.367, 6.298], [9.669, 8.776, 11.988], [8.786, 3.986, 8.89], [4.925, 8.612, 6.376], [10.245, 4.593, 9.29], [4.45, 1.598, 8.867], [5.206, 7.167, 7.059], [1.666, 2.594, 16.383], [5.641, 7.363, 8.624], [8.546, 9.056, 5.458], [3.193, 7.974, 11.724], [4.771, 2.083, 7.354], [7.656, 3.997, 5.763], [1.272, 4.375, 9.813], [1.164, 9.407, 5.62], [3.706, 4.853, 7.954], [9.131, 0.048, 5.861], [4.739, 5.026, 9.23], [3.899, 6.18, 7.018], [7.781, 7.301, 13.049], [9.299, 10.493, 7.49], [8.393, 3.351, 11.832], [5.501, 2.672, 19.689], [1.374, 5.819, 16.448], [9.624, 7.906, 7.577], [8.224, 8.81, 12.687], [1.686, 5.122, 11.186], [4.388, 0.932, 15.739], [2.882, 0.419, 10.56], [0.422, 7.996, 5.212], [1.385, 2.779, 10.232], [6.136, 6.337, 11.122], [5.102, 6.491, 9.883], [3.931, 3.467, 7.122], [6.352, 2.299, 7.222], [4.395, 0.877, 6.311], [0.125, 0.099, 5.154], [2.744, 9.601, 5.361], [5.457, 0.827, 12.259], [0.349, 9.436, 11.126], [9.46, 7.758, 5.942], [8.266, 9.857, 13.93], [7.792, 2.586, 6.568], [8.871, 6.288, 5.721], [9.593, 1.589, 15.187], [7.622, 2.328, 12.814], [6.018, 5.443, 13.658], [8.246, 1.367, 5.579], [5.607, 9.892, 11.546], [8.867, 2.793, 7.779], [1.599, 1.826, 12.837], [2.251, 5.004, 8.653], [7.91, 5.144, 8.103], [1.805, 5.662, 12.706], [3.472, 9.816, 8.134], [0.096, 9.158, 9.575], [1.67, 2.541, 18.584], [9.353, 4.542, 14.977], [1.368, 9.674, 23.843], [3.278, 1.121, 14.548], [5.72, 0.672, 18.082], [8.154, 1.178, 18.355], [10.345, 3.452, 17.943], [6.61, 6.176, 23.846], [3.054, 9.653, 20.032], [0.636, 0.618, 18.638], [1.682, 7.924, 22.026], [9.426, 9.679, 23.793], [9.422, 6.183, 23.8], [5.495, 4.498, 17.974], [8.289, 2.756, 20.284], [5.463, 0.926, 23.414], [4.213, 4.433, 21.833], [8.055, 6.179, 22.324], [5.692, 9.673, 20.113], [4.465, 8.001, 19.681], [4.212, 0.926, 21.828], [6.938, 4.428, 22.03], [6.856, 6.101, 18.135], [6.937, 0.927, 22.03], [3.039, 6.235, 20.122], [4.168, 6.186, 23.791], [8.296, 6.106, 20.122], [3.064, 1.078, 18.282], [5.467, 4.428, 23.418], [4.45, 0.899, 19.746], [6.937, 7.928, 22.032], [4.33, 4.442, 19.662], [1.686, 0.926, 22.026], [9.465, 0.927, 21.84], [9.424, 2.677, 23.795], [6.611, 9.678, 23.846], [1.683, 4.43, 22.02], [2.8, 9.675, 22.31], [4.17, 9.678, 23.783], [9.56, 1.169, 19.767], [2.175, 9.801, 17.871], [0.22, 0.926, 23.421], [9.464, 4.43, 21.841], [5.462, 7.927, 23.418], [0.266, 5.989, 19.463], [0.221, 4.426, 23.421], [5.544, 6.238, 19.737], [0.218, 7.924, 23.424], [0.352, 2.782, 20.151], [1.367, 6.172, 23.844], [8.671, 9.673, 20.096], [1.367, 2.679, 23.837], [7.352, 2.547, 15.943], [3.047, 2.703, 20.202], [6.332, 2.637, 17.764], [2.803, 6.177, 22.313], [8.053, 9.678, 22.322], [4.17, 2.678, 23.782], [9.432, 4.291, 19.667], [6.611, 2.677, 23.842], [0.468, 8.356, 18.248], [0.908, 9.947, 16.147], [8.055, 2.677, 22.32], [9.6, 7.676, 19.728], [2.802, 2.679, 22.308], [8.027, 4.319, 18.007], [4.639, 2.392, 16.431], [9.465, 7.924, 21.84], [2.74, 4.41, 18.258], [1.88, 6.312, 18.31], [7.158, 9.814, 18.624], [4.212, 7.926, 21.83], [8.366, 7.826, 18.195], [5.822, 0.408, 15.072], [1.134, 1.24, 14.898], [5.835, 8.198, 18.032], [8.1, 4.888, 12.204], [7.824, 9.751, 16.589], [5.823, 8.94, 16.013], [9.553, 7.497, 15.388], [1.904, 4.609, 13.951], [9.666, 8.934, 16.606], [7.657, 1.18, 14.416], [3.088, 7.926, 18.087], [6.677, 6.3, 16.19], [5.224, 7.743, 14.588], [3.45, 0.917, 12.466], [1.758, 8.764, 11.616], [3.859, 10.048, 16.483], [2.931, 4.096, 15.796], [9.188, 3.25, 16.372], [4.314, 9.056, 12.247], [0.146, 5.964, 14.892], [4.25, 5.522, 15.674]]}, "structure_after_r2SCAN": {"cell_angstrom": [10.5, 10.5, 29.0], "elements": "O O O O Si Si O Si Si Si Si O O Si O O O O Si O O O Si O O O Si Si O Si Si Si Si O O O O Si O O O Si O Si O O O O Si O O O O O O Si Si O Si O O O O O Si O O O O Si O O Hf O O O O O O O O O O O O O O Hf O Hf O Hf O O Hf O O O O O Hf Hf O Hf O O O O O Hf O Hf Hf Hf O Hf O Hf O Hf O O O O O O Hf Hf Hf O Hf O O O Hf Hf Hf O O O O Hf Hf O O O In O O O In O O Sn Sn O O O In O O In Sn O Sn O", "tags": "1110011010111111010010010010010001010111011110111000001101001110101001011121111211222112221122121211212122222221122212121212111222121121211211121111111111111111111111", "positions_angstrom": [[9.958, 3.099, 11.971], [2.993, 6.83, 12.755], [0.388, 6.56, 12.948], [1.158, 9.436, 7.232], [10.282, 9.322, 8.038], [5.508, 6.538, 14.972], [0.13, 0.62, 11.164], [3.871, 9.848, 6.546], [0.624, 2.109, 11.464], [7.702, 5.45, 6.497], [3.956, 0.174, 9.402], [3.739, 7.325, 10.356], [7.084, 9.385, 11.647], [6.991, 6.13, 12.488], [5.281, 9.929, 9.969], [8.059, 3.381, 10.217], [6.388, 6.367, 6.298], [9.684, 8.94, 12.065], [8.786, 3.986, 8.89], [4.925, 8.612, 6.376], [10.233, 4.609, 9.298], [4.45, 1.598, 8.867], [5.206, 7.167, 7.059], [1.593, 2.986, 16.384], [5.641, 7.363, 8.624], [8.546, 9.056, 5.458], [3.181, 8.044, 11.696], [4.771, 2.083, 7.354], [7.656, 3.997, 5.763], [1.265, 4.412, 9.802], [1.164, 9.407, 5.62], [3.706, 4.853, 7.954], [9.131, 0.048, 5.861], [4.723, 5.042, 9.249], [3.899, 6.18, 7.018], [7.814, 7.413, 13.046], [9.299, 10.493, 7.49], [8.374, 3.444, 11.826], [5.508, 3.076, 19.626], [1.34, 6.152, 16.428], [9.624, 7.906, 7.577], [8.216, 8.943, 12.708], [1.678, 5.155, 11.181], [4.391, 1.301, 15.715], [2.889, 0.453, 10.559], [0.422, 7.996, 5.212], [1.386, 2.822, 10.213], [6.127, 6.412, 11.126], [5.086, 6.518, 9.883], [3.931, 3.467, 7.122], [6.352, 2.299, 7.222], [4.395, 0.877, 6.311], [0.125, 0.099, 5.154], [2.744, 9.601, 5.361], [5.448, 0.882, 12.26], [0.338, 9.508, 11.112], [9.46, 7.758, 5.942], [8.184, 10.015, 13.936], [7.792, 2.586, 6.568], [8.871, 6.288, 5.721], [9.603, 1.873, 15.133], [7.594, 2.437, 12.815], [5.995, 5.666, 13.685], [8.246, 1.367, 5.579], [5.597, 9.946, 11.541], [8.867, 2.793, 7.779], [1.574, 1.911, 12.793], [2.251, 5.004, 8.653], [7.91, 5.144, 8.103], [1.769, 5.755, 12.671], [3.472, 9.816, 8.134], [0.052, 9.158, 9.588], [1.678, 2.915, 18.562], [9.303, 4.9, 15.035], [1.376, 10.107, 23.785], [3.308, 1.518, 14.511], [5.699, 1.069, 18.011], [8.104, 1.595, 18.323], [10.17, 3.468, 18.024], [6.619, 6.608, 23.787], [3.07, 10.056, 19.978], [0.682, 0.969, 18.697], [1.691, 8.356, 21.968], [9.434, 10.111, 23.735], [9.43, 6.616, 23.742], [5.521, 4.895, 17.925], [8.277, 3.196, 20.233], [5.471, 1.359, 23.356], [4.221, 4.866, 21.775], [8.063, 6.612, 22.266], [5.71, 10.092, 20.058], [4.489, 8.406, 19.63], [4.221, 1.359, 21.77], [6.947, 4.861, 21.972], [6.877, 6.486, 18.079], [6.946, 1.36, 21.971], [3.041, 6.65, 20.064], [4.177, 6.619, 23.733], [8.299, 6.554, 20.068], [3.071, 1.481, 18.234], [5.475, 4.86, 23.359], [4.46, 1.312, 19.695], [6.945, 8.36, 21.974], [4.338, 4.851, 19.604], [1.694, 1.359, 21.968], [9.473, 1.36, 21.781], [9.433, 3.11, 23.736], [6.62, 10.11, 23.788], [1.692, 4.862, 21.962], [2.809, 10.108, 22.252], [4.178, 10.111, 23.725], [9.575, 1.634, 19.686], [2.19, 10.181, 17.844], [0.228, 1.358, 23.362], [9.472, 4.862, 21.782], [5.471, 8.36, 23.36], [0.27, 6.365, 19.402], [0.229, 4.859, 23.363], [5.551, 6.643, 19.683], [0.226, 8.357, 23.366], [0.395, 3.232, 20.166], [1.375, 6.605, 23.786], [8.689, 10.084, 20.01], [1.376, 3.112, 23.779], [7.356, 2.844, 15.91], [3.071, 3.112, 20.154], [6.338, 3.024, 17.703], [2.812, 6.61, 22.254], [8.061, 10.11, 22.264], [4.178, 3.111, 23.724], [9.441, 4.703, 19.628], [6.62, 3.11, 23.783], [0.533, 8.691, 18.213], [0.895, 10.34, 16.164], [8.063, 3.11, 22.262], [9.625, 8.078, 19.673], [2.81, 3.112, 22.25], [8.089, 4.781, 17.953], [4.632, 2.779, 16.385], [9.474, 8.357, 21.782], [2.738, 4.798, 18.216], [1.885, 6.732, 18.255], [7.167, 10.252, 18.561], [4.22, 8.358, 21.772], [8.456, 8.194, 18.073], [5.815, 0.732, 15.082], [1.166, 1.591, 14.875], [5.88, 8.605, 17.984], [8.075, 4.974, 12.226], [7.859, 10.16, 16.532], [5.786, 9.262, 15.964], [9.716, 7.936, 15.222], [1.861, 4.764, 13.973], [9.675, 9.269, 16.558], [7.678, 1.362, 14.452], [3.134, 8.315, 18.031], [6.673, 6.692, 16.14], [5.236, 8.067, 14.509], [3.456, 1.071, 12.427], [1.745, 8.825, 11.586], [3.832, 10.422, 16.447], [2.956, 4.427, 15.794], [9.198, 3.507, 16.322], [4.301, 9.112, 12.222], [0.14, 6.267, 14.845], [4.215, 5.919, 15.667]]}, "run_times": ["melt and quench of 2 cells with the learned potential PET-MAD, 64 runs (166 atoms): 2,500 to 6,075 s each on 4 vCPUs (AMD EPYC, Intel Xeon).", "r²SCAN relaxation, 127 runs (166 atoms): 131 to 1,155 s each on 16 vCPUs (AMD EPYC, Intel Xeon).", "HSE06 single point, 4 runs (166 atoms): 437 to 1,219 s each on 16 vCPUs (AMD EPYC, Intel Xeon)."]}